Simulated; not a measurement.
{"formula": "Cd2TeS", "space_group": "I-42d", "property": "large polarons", "method": {"name": "r²SCAN+rVV10, by Fröhlich's model and Feynman's solution of it, from the band masses, the Born charges and the vibrations at Γ, with the response to a field in r²SCAN", "program": "dft", "known_error": "In our tests on six simple semiconductors and halides, the electrons' coupling lay within 20% of the value that follows from measurements in five (listed by Devreese, arXiv:cond-mat/0004497) and was half of it in CuCl (whose measured phonon we took from memory), and holes, edges of d or f bands and compounds of Pb, Bi or Po weren't tested."}, "notes": ["Spin–orbit coupling is left out. Where an edge is made of the levels of Te, other than s levels, it can change that carrier's mass severalfold, and the other values change with the mass.", "Masses are in electron masses, at the polar phonons' energy from each band edge, and α is the Fröhlich coupling. The model leaves out short-range forces, which can trap a carrier whatever its α.", "The remaining notes are on the crystal's structure and ground state.", "Without spin–orbit coupling, a narrow gap in r²SCAN+rVV10 of a compound of Sb, Te, Hg or Tl can be too wide as well as too narrow.", "With spin–orbit coupling a gap in r²SCAN+rVV10 is usually too narrow, so it needn't be nearer the real one than the gap without."], "caution": "Some of these results are doubtful; see the notes after them.", "values": {"electron_frohlich_coupling": 0.396, "electron_polaron_binding_meV": 11, "electron_polaron_mass_m_e": 0.12, "hole_frohlich_coupling": 0.822, "hole_polaron_binding_meV": 23, "hole_polaron_mass_m_e": 0.58, "mean_longitudinal_polar_phonon_meV": 28}, "structure": {"cell": {"a": 6.185, "c": 12.311}, "sites": [["Cd", "8d", 0.2867, 0.25, 0.125], ["Te", "4a", 0, 0, 0], ["S", "4b", 0, 0, 0.5]], "relaxed_in": "r²SCAN+rVV10", "starting_structure": "a calculated one from the Alexandria database"}, "ground_state": {"method": "r²SCAN+rVV10", "program": "dft", "energy_above_hull_meV_per_atom": 19, "magnetic_order": "none"}, "notes_on_the_results": {"notes": ["ε∞ is 6.61 and ε₀ is 10.1, and 1/ε∞ − 1/ε₀, as a mean over directions, is 0.0525. The longitudinal polar modes that screen most lie between 20 and 36 meV.", "Electrons, at Γ: the conductivity mass is 0.12, and α uses ⟨√m⟩² = 0.11. Summed over the polar modes, α is 0.40, and with a mean phonon of 28 meV the length √(ħ/2mω) is 34.8 Å. The polaron is bound by 11.0 meV, and its mass is 0.12.", "Holes, at Γ: the conductivity mass is 0.48, and α uses ⟨√m⟩² = 0.48. Summed over the polar modes, α is 0.82, and with a mean phonon of 28 meV the length √(ħ/2mω) is 16.9 Å. The polaron is bound by 23.0 meV, and its mass is 0.58. With the band's anisotropy, the coupling adds to the polaron's mass, to first order, as α = 1.09 would in a round band. By direction and band, the masses run from about 0.12 to 0.91 or more, so one mass stands for them only roughly.", "Each band within 0.12 eV of an edge is calculated out to 0.4 Å⁻¹ from it, and interpolated smoothly between the calculated directions. The conductivity mass is from the carriers' mean squared speed in those bands, by Boltzmann's weights. Their kT is set to two fifths of the phonons' energy, so that a parabolic band's current would be carried at that energy.", "For the coupling and the range of masses, a band is taken as a parabola in each direction, which understates α and the polaron's mass where it flattens further out. Where it doesn't reach the phonons' energy, the parabola is fitted where it comes nearest to that, and is rough. In the coupling, a split-off band counts by its Boltzmann factor at 300 K, or is left out if it's over 0.04 eV away and flat in some direction. A polaron's mass is the conductivity mass times the factor that Feynman's whole solution gives for the ellipsoid that best fits its band.", "With so narrow a calculated gap, ε∞ and a light band's mass can be far off, and the polarons' values with them.", "The remaining notes are on the crystal's structure and ground state.", "Learned potentials relaxed some other structures of this formula and put them higher, and DFT didn't calculate them, so one may still be lower."]}, "run_times": {"this_property": ["r²SCAN+rVV10 finite-difference Γ-point phonons with their ground state (8 atoms, 5×5×5 k-mesh): 59 s on 16 vCPUs (AMD EPYC).", "r²SCAN DFPT permittivity and Born charges with their ground state (8 atoms, 5×5×5 k-mesh, 7×7×7 k-mesh for the density and further k-points of its own for the field's response): 42 s on 16 vCPUs (AMD EPYC).", "r²SCAN+rVV10 single point with band energies (8 atoms, 36 k-points, bands at 49 k-points): 16 s on 4 vCPUs (AMD EPYC).", "Together these used 28 vCPU-minutes."]}}